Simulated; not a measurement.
{"material": "amorphous Hf₇₀Y₃₀ oxynitride with 40% N", "nominal_atomic_percent": {"Hf": 27.54, "N": 24.26, "O": 36.39, "Y": 11.8}, "how_its_cells_were_made": "The learned potential PET-MAD-S 1.6 cooled 6 melts of about 100 atoms (starting temperature 4400 to 4500 K) at 97 to 290 K/ps, with its pressure corrected to DFT's, to 45% of their starting temperature, and then to 300 K in a few ps. VASP, in r²SCAN+rVV10 without spin, then relaxed each glass's atoms and volume at 0 K. Springs kept the hot anions from pairing. So fast a quench leaves more disorder than a real glass has, and the composition may really crystallise or unmix.", "cells": 6, "density": {"method": "The volume that VASP's r²SCAN+rVV10 gave after the learned potential's quench.", "known_error": "It was 4% from the measured density (root mean square) in 45 oxide glasses and dense films.", "g_per_cm3": 8.39}, "thermal_conductivity": {"method": "Calculated by the harmonic theory of Allen and Feldman, in r²SCAN+rVV10 without spin, by our plane-wave PAW DFT code. That relaxed each cell's atoms again at its volume, to 0.003 eV/Å, and found its force constants by perturbation theory, at 500 eV and Γ. They were interpolated to 4×4×4 wavevectors, with the long-ranged forces of the Born charges. A mode's diffusivity sums its couplings to the others by the heat flux, and we gave that sum's delta function a Gaussian's standard deviation of 1.1 meV, which is four spacings of the lower half of the modes. The modes have Bose–Einstein statistics, and the structure is frozen at every temperature. Anharmonicity, the long free paths of sound waves, any electrons' heat and a film's interfaces are left out.", "known_error": "It usually reads low, and it failed its check on films. For about 55 bulk oxide glasses at room temperature, it gave a median 0.8 of the measured value, and 0.65 to 1.1 for eight in ten. About a quarter of those were measured as diffusivities, which we multiplied by our own heat capacities. For 19 oxide and nitride films the median was 0.8 too, but that range was 0.5 to 1.6, and it predicted the changes between one laboratory's films no better than assuming none. In–Zn and In–Ga–Zn oxides read 0.45 to 0.75, and no oxide of Hf or Zr could be checked. Other temperatures are nearly unchecked, and the cold values can be much lower still, as Si₃N₄'s was at 100 K.", "numerical_tests": "In tests on three to fourteen oxide cells each, other k-points, a higher cutoff or HSE06 moved the value at 300 K by under 2%. Twice the atoms moved Al₂O₃'s by 2%, and SiO₂'s by −1 ± 8%. VASP's force constants, with our own sum, agreed within 3% in two cells.", "cautions": ["Some of these results are doubtful; see the notes after them."], "at_300_k_w_per_m_k": 0.782, "its_standard_error_over_the_cells": 0.01, "by_cell_at_300_k_w_per_m_k": {"1": 0.818, "2": 0.738, "3": 0.789, "4": 0.821, "5": 0.777, "6": 0.747}, "thermal_diffusivity_at_300_k_mm2_per_s": 0.333, "by_temperature_w_per_m_k": {"100 K": 0.414, "150 K": 0.553, "200 K": 0.655, "250 K": 0.729, "300 K": 0.782, "400 K": 0.847, "500 K": 0.883, "600 K": 0.905}, "notes_on_the_results": {"cautions": ["In cells 5 and 6, some interpolated modes away from Γ are imaginary, and are left out."]}}, "minimum_thermal_conductivity": {"method": "Cahill and Pohl's formula, for comparison, with the speeds of sound from Voigt's averages of VASP's r²SCAN+rVV10 elastic constants. For those a learned potential proposed how the ions follow a strain.", "known_error": "For about 75 oxides and nitrides, the value at 300 K was a median 1.0 times the measured one, and 0.7 to 1.6 for eight in ten. Such cells' Young's moduli average about a fifth under the measured ones, so the speeds are probably a tenth low.", "longitudinal_and_transverse_speeds_km_per_s": [4.86, 2.5], "at_300_k_w_per_m_k": 0.87, "at_high_temperature_w_per_m_k": 0.96}, "thermodynamics": {"method": "Our harmonic sums over the same r²SCAN+rVV10 modes of our DFT code, at constant volume.", "known_error": "They weren't checked against measurements. They leave out anharmonicity, expansion, the glass transition and the configurational entropy.", "heat_capacity_j_per_g_k": {"100 K": 0.124, "150 K": 0.18, "200 K": 0.224, "250 K": 0.256, "300 K": 0.28, "400 K": 0.309, "500 K": 0.326, "600 K": 0.336}, "vibrational_entropy_at_300_k_j_per_k_and_mole_of_atoms": 21.4, "zero_point_energy_mev_per_atom": 64.7}, "vibrations": {"method": "Our sums over the same harmonic r²SCAN+rVV10 modes and Allen–Feldman diffusivities of our DFT code, with the cells pooled. A participation ratio is 1 where all atoms share a mode's energy equally.", "known_error": "They weren't checked against measurements. In four cells of various glasses, VASP's wavenumbers agreed within about 5 cm⁻¹ (root mean square). So small a cell describes the lowest band poorly, and overstates a localised mode's participation ratio.", "columns": ["per cent of the modes", "their mean diffusivity in mm²/s", "per cent of the conductivity at 300 K", "their mean participation ratio at Γ", "per cent of the infrared intensity at Γ, by the Born charges of every cell"], "by_wavenumber_per_cm": {"0 to 50": [2.0, 0.842, 6.5, 0.19, 0.3], "50 to 100": [8.9, 0.486, 16.7, 0.26, 1.0], "100 to 150": [11.8, 0.394, 17.6, 0.28, 1.6], "150 to 200": [9.9, 0.345, 12.6, 0.31, 3.3], "200 to 250": [8.4, 0.248, 7.4, 0.31, 5.8], "250 to 300": [6.2, 0.224, 4.7, 0.29, 9.6], "300 to 350": [6.4, 0.272, 5.5, 0.28, 15.9], "350 to 400": [6.6, 0.3, 5.9, 0.28, 14.9], "400 to 450": [6.8, 0.298, 5.6, 0.29, 12.0], "450 to 500": [6.6, 0.279, 4.7, 0.27, 9.0], "500 to 550": [6.4, 0.276, 4.1, 0.26, 7.9], "550 to 600": [5.6, 0.273, 3.3, 0.25, 7.0], "600 to 650": [4.3, 0.265, 2.2, 0.24, 5.2], "650 to 700": [3.1, 0.275, 1.5, 0.24, 2.1], "700 to 750": [3.2, 0.223, 1.1, 0.18, 1.9], "750 to 800": [2.5, 0.131, 0.4, 0.1, 1.4], "800 to 850": [1.0, 0.092, 0.1, 0.05, 0.8], "850 to 900": [0.3, 0.034, 0.0, 0.03, 0.3], "900 to 950": [0.1, 0.086, 0.0, 0.02, 0.1]}}, "dielectric_response": {"method": "Perturbation theory in r²SCAN+rVV10 by our DFT code, on a shifted 2×2×2 mesh, with the ions' part from the harmonic modes at Γ. One soft mode can dominate that part in a cell, so these are medians over every cell.", "known_error": "These weren't themselves checked against measurements. In 356 oxide cells both constants were a median 2% above those of a method in VASP, whose static constant erred by about 25% against measured oxides. That one was 1.6 to 1.8 times too high for five of nine films with much La or Zr, and only 0.4 to 0.6 of the four highest measured constants, those of Nb₂O₅, SrTa₂O₆, LaLuO₃ and a bismuth borate.", "electronic_dielectric_constant": 5.31, "static_dielectric_constant": 26.3, "mean_born_charges_e": {"Hf": 4.64, "N": -3.19, "O": -2.65, "Y": 3.9}}, "notes_on_the_results": {"remarks": ["1 of the 6 melts showed Bragg peaks at first, and ended amorphous only when cooled again, faster."]}, "run_times": ["r²SCAN+rVV10 relaxation, perturbation theory with a field and Allen–Feldman sums in our DFT code, 6 runs (99 to 102 atoms): 810 to 953 s each on 16 vCPUs (AMD EPYC)."]}